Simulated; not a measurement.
{"formula": "C19H13IN2O2", "space_group": "P2_1", "property": "spin–orbit splittings at the band edges", "method": {"name": "r²SCAN with spin–orbit coupling", "program": "dft", "known_error": "In our tests on 11 semiconductors with no atom heavier than tellurium, r²SCAN's split-off energies were typically 5% under the measured ones (in Carrier and Wei, arXiv:cond-mat/0403409), while its gaps are usually too narrow, and its spin splittings have had only one test against measurement (Sakano et al., arXiv:1205.3005)."}, "notes": ["The bands, and so the gap, were made self-consistent with spin–orbit coupling, with no atom moved.", "Coordinates of k are in the reciprocal axes of the conventional cell.", "The remaining notes are on the crystal's structure and ground state.", "In a crystal of molecules, the gap in r²SCAN+rVV10 was typically 35 to 45% narrower than by G₀W₀ in our tests."], "values": {"r²SCAN_gap_without_the_coupling_eV": 2.78, "r²SCAN_gap_with_the_coupling_eV": 2.74, "valence_top_at": "near k = (0.42, 0, 0)", "conduction_bottom_at": "near k = (0.5, 0.33, 0)", "valence_spin_splitting_meV": 31, "valence_spin_splitting_coefficient_α_eV_Å": 0.26, "conduction_spin_splitting_meV": 1}, "structure": {"cell": {"a": 8.89, "b": 7.892, "c": 11.159, "beta": 101.19}, "sites": [["C", "2a", 0.0124, -0.0049, 0.467], ["C", "2a", 0.0725, 0.4753, 0.7538], ["C", "2a", 0.085, 0.9833, 0.242], ["C", "2a", 0.1107, 0.482, 0.6352], ["C", "2a", 0.1378, 0.8251, 0.0633], ["C", "2a", 0.1631, 1, 0.4508], ["C", "2a", 0.1885, 0.4618, 0.859], ["C", "2a", 0.1917, 0.1148, 0.0738], ["C", "2a", 0.205, 0.8641, 0.9524], ["C", "2a", 0.2411, 0.0529, 0.9594], ["C", "2a", 0.2675, 0.4765, 0.6282], ["C", "2a", 0.3016, 0.0118, 0.5481], ["C", "2a", 0.3257, 0.906, 0.6504], ["C", "2a", 0.3396, 0.4557, 0.8478], ["C", "2a", 0.3792, 0.4644, 0.732], ["C", "2a", 0.4166, 0.126, 0.5327], ["C", "2a", 0.4271, 0.534, 0.2772], ["C", "2a", 0.4502, 0.639, 0.3794], ["C", "2a", 0.4614, 0.9158, 0.7362], ["H", "2a", 0.1212, 0.8292, 0.8709], ["H", "2a", 0.1584, 0.4567, 0.9484], ["H", "2a", 0.178, 0.1238, 0.8818], ["H", "2a", 0.2406, 0.8119, 0.6606], ["H", "2a", 0.3002, 0.4827, 0.5398], ["H", "2a", 0.3049, 0.7831, 0.9542], ["H", "2a", 0.3214, 0.5403, 0.21], ["H", "2a", 0.3622, 0.0824, 0.9649], ["H", "2a", 0.3637, 0.7313, 0.3907], ["H", "2a", 0.3999, 0.2055, 0.4518], ["H", "2a", 0.4282, 0.4435, 0.9293], ["H", "2a", 0.4987, 0.4615, 0.7232], ["H", "2a", 0.4822, 0.8283, 0.8126], ["O", "2a", 0.096, 0.6889, 0.0952], ["O", "2a", 0.199, 0.2564, 0.1155], ["N", "2a", 0.1323, 0.9754, 0.1272], ["N", "2a", 0.1958, 0.9956, 0.3365], ["I", "2a", 0.0421, 0.5205, 0.3586]], "relaxed_in": "r²SCAN+rVV10", "starting_structure": "a measured one from the Crystallography Open Database"}, "ground_state": {"method": "r²SCAN+rVV10", "program": "dft", "energy_above_hull_meV_per_atom": 234, "magnetic_order": "none"}, "notes_on_the_results": {"notes": ["Without the coupling, neither edge is a threefold level that lies clear of the other bands, so no split-off energy is given.", "Spins at the valence edge: the next level's spin isn't opposed to the edge's. The edge and the nearest level with an opposed spin lie 31 meV apart. The edge lies 0.060 Å⁻¹ from the zone-boundary point k = (0.5, 0, 0), where time reversal makes them meet, and 6.1 meV higher than the band there. Near that point they part by 2αk, with a linear coefficient α of 0.26 eV Å roughly along [1 0 0] and next to nothing across it. The spins keep mostly to one axis, roughly along [1 0 −3]. Their component along it makes up 100% of their squared length, with each direction of k weighted by its splitting squared. Rashba's pattern makes up 43% of the spins' squared length, with the same weights.", "Spins at the conduction edge: the band's two branches lie within 1 meV of each other. The edge lies 0.133 Å⁻¹ from the zone-boundary point k = (0.5, 0.5, 0), where time reversal makes them meet, and 11 meV lower than the band there. That is more than the splitting, so the edge has been moved by something else, and no linear coefficient describes it.", "The remaining notes are on the crystal's structure and ground state.", "Its volume ends 7% smaller than in the measured structure from which it began. The calculation leaves out thermal and zero-point expansion."]}, "run_times": {"this_property": ["r²SCAN single point, 2 runs (74 atoms): 10 s (12 k-points) and 21 s (60 k-points) on 16 vCPUs.", "r²SCAN single point with band energies, 3 runs (74 atoms, 12 k-points): from 17 s (bands at 22 k-points) to 67 s (bands at 61 k-points) on 16 vCPUs, summing to 1.9 min.", "r²SCAN+SOC single point with band energies (74 atoms, 12 k-points, with a search for the band edges over many further k-points): 5.0 min on 16 vCPUs (Intel Xeon).", "Together these used 2.0 vCPU-hours."]}}